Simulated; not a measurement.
{"formula": "MnGa2PuO8", "space_group": "Cmmm", "property": "band gap", "method": {"name": "HSE06, without phonons or spin–orbit coupling", "program": "dft", "known_error": "We have no test on such magnets, and in our tests on four magnetic dioxides of actinides HSE06 missed the measured gap by 0.3 eV on average."}, "notes": ["The least direct gap is taken within one spin.", "HSE06's band edges were sought on its k-mesh, at points where the ground state's bands lie at or near their edges, and where its own levels pointed to a narrower gap. So a place that symmetry doesn't fix is usually taken from those bands, and is only rough.", "HSE06 can hold up moments and open a false gap in a compound that is really a metal, as many with one d electron or a mixed valence are.", "HSE06 with spin–orbit coupling isn't set up here for magnets.", "Spin–orbit coupling, which is left out, splits a partly filled f shell, and may change this gap markedly.", "Coordinates of k are in the reciprocal axes of the conventional cell.", "The remaining notes are on the crystal's structure and ground state.", "A partly filled 5f shell has several states in r²SCAN, and a calculation can end in one that is up to 0.1 eV per atom above the lowest, with another gap and another ranking of the magnetic orders.", "r²SCAN puts the filled 5f levels of plutonium too high and the empty ones too low, so the real gap may be much wider than r²SCAN's, as it was by 1.5 to 2 eV in our tests of three dioxides.", "r²SCAN can choose the wrong magnetic order, or give one to a crystal that really has none."], "caution": "The crystal's structure or ground state is in some doubt; see the notes after the results.", "structure": {"cell": {"a": 6.438, "b": 6.59, "c": 6.084}, "sites": [["Mn", "2a", 0, 0, 0], ["Ga", "4l", 0, 0.5, 0.2328], ["Pu", "2d", 0, 0, 0.5], ["O", "4g", 0.2967, 0, 0], ["O", "4h", 0.3164, 0, 0.5], ["O", "8n", 0, 0.1916, 0.2318]], "relaxed_in": "r²SCAN", "starting_structure": "a calculated one from the Alexandria database"}, "values": {"band_gap_eV": 1.87, "gap_type": "indirect", "valence_top_at": "near k = (0, 0.5, 0)", "conduction_bottom_at": "zone-boundary point k = (0, 1, 0.5)", "least_direct_gap_eV": 2.05, "least_direct_gap_at": "zone-boundary point k = (0, 1, 0.5)", "band_gap_with_spin_orbit_eV": null}, "ground_state": {"method": "r²SCAN", "program": "dft", "energy_above_hull_meV_per_atom": 96, "band_gap_eV": 0.46, "band_gap_with_spin_orbit_eV": 0.5, "magnetic_order": "ferromagnetic", "kind_of_order_is_decided_in_this_method": false}, "notes_on_the_results": {"notes": ["Both edges belong to the majority spin.", "The remaining notes are on the crystal's structure and ground state.", "The ground state's moments on plutonium are the spins alone, without the orbital moments that spin–orbit coupling brings. The real moments on plutonium, and their order, may be quite different, or they may vanish.", "The magnetic order is undecided, since the lowest states are too close to rank with confidence.", "The gap depends on the order: in r²SCAN and on the same k-points, another state, with opposed spins and no net moment, has a gap that is 0.23 eV wider."]}, "run_times": {"this_property": ["HSE06 single point with band energies, 2 runs (12 atoms, 64 k-points, bands at 1 k-point, spin-polarised): 93 s to 1.8 min each on 16 vCPUs.", "PBEsol+U single point, 10 runs (12 atoms, 32 k-points, spin-polarised): 11 to 77 s each on 4 vCPUs (Intel Xeon), summing to 4.6 min.", "PBEsol+U search for the lowest filling of the orbitals (12 atoms, 32 k-points, spin-polarised, light settings): 2.1 min on 4 vCPUs (Intel Xeon).", "Together these used 81 vCPU-minutes."]}}